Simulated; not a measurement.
{"material": "amorphous Ge₂₀Ag₁₉Te₆₁", "nominal_atomic_percent": {"Ag": 19.0, "Ge": 20.0, "Te": 61.0}, "how_its_cells_were_made": "The learned potential PET-MAD-S 1.6 cooled 6 melts of about 100 atoms (starting temperature 900 to 1000 K) at 7.1 to 8 K/ps, under 1 GPa and with its pressure corrected to DFT's, to 45% of their starting temperature, and then to 300 K in a few ps. VASP, in r²SCAN+rVV10 without spin, then relaxed each glass's atoms and volume at 0 K. The melts were cooled under a load, which was chosen to bring six trial glasses near their measured densities. So fast a quench leaves more disorder than a real glass has, and the composition may really crystallise or unmix.", "cell": "Number 4 of 6. One cell's values scatter about the glass's.", "atoms_in_the_cell": {"Ag": 20, "Ge": 20, "Te": 62}, "structure": {"method": "A learned potential's quench, last relaxed in r²SCAN+rVV10 by our DFT code.", "cubic_cell_side_angstrom": 14.479, "positions_angstrom": {"Ag": [[4.98, 0.76, 5.64], [13.04, 8.05, 9.81], [14.29, 9.93, 1.43], [4.56, 12.37, 6.17], [2.82, 3.73, 8.47], [11.45, 13.59, 13.06], [3.01, 7.54, 13.74], [14.15, 6.48, 7.28], [13.76, 10.88, 6.07], [5.9, 10.45, 13.13], [12.22, 1.46, 3.46], [1.64, 9.54, 3.61], [6.3, 2.6, 14.21], [11.58, 9.31, 12.1], [10.56, 14.25, 9.46], [12.15, 3.15, 8.89], [11.2, 9.87, 8.83], [4.91, 1.88, 11.78], [7.73, 3.55, 10.23], [5.25, 10.1, 9.92]], "Ge": [[0.43, 4.91, 0.69], [2.44, 7.32, 10.06], [2.67, 12.86, 11.65], [13.56, 12.25, 10.33], [9.79, 1.18, 4.58], [8.57, 5.56, 1.89], [7.52, 11.13, 5.62], [11.0, 14.2, 1.83], [2.8, 0.43, 8.75], [5.39, 9.77, 2.12], [9.43, 9.18, 13.61], [9.72, 2.3, 8.92], [2.28, 13.19, 3.48], [10.74, 5.46, 8.59], [8.33, 7.42, 10.67], [10.35, 2.91, 14.21], [6.04, 13.85, 9.56], [6.83, 13.87, 1.59], [11.04, 11.23, 3.65], [6.05, 6.74, 4.18]], "Te": [[13.99, 8.73, 13.47], [8.01, 5.73, 8.63], [7.37, 11.74, 11.04], [3.4, 12.28, 9.02], [11.85, 3.22, 12.06], [2.86, 9.53, 1.11], [10.98, 13.78, 6.73], [10.8, 6.74, 11.2], [6.94, 13.49, 6.94], [9.37, 0.49, 14.31], [5.58, 4.51, 11.76], [12.83, 6.32, 14.38], [7.11, 7.89, 12.96], [2.47, 4.9, 13.47], [4.46, 5.74, 9.52], [5.98, 14.3, 13.25], [8.98, 13.3, 3.48], [2.36, 1.05, 11.27], [0.31, 12.14, 12.62], [13.42, 1.0, 12.58], [5.71, 1.45, 3.01], [14.33, 10.33, 8.72], [14.25, 2.33, 1.13], [1.43, 5.67, 2.99], [2.44, 1.24, 0.71], [10.25, 11.12, 6.46], [3.94, 3.61, 1.08], [8.35, 4.51, 13.79], [13.1, 13.15, 4.45], [6.02, 9.33, 7.14], [8.33, 2.37, 6.63], [2.09, 11.54, 5.53], [10.28, 7.88, 1.36], [4.47, 8.78, 4.62], [8.16, 11.14, 0.44], [11.72, 11.8, 0.83], [0.84, 0.69, 6.98], [8.28, 0.87, 10.65], [8.51, 7.19, 4.92], [13.6, 6.26, 4.38], [3.98, 12.33, 13.95], [0.04, 12.74, 1.88], [5.31, 4.68, 5.6], [0.26, 6.2, 11.1], [0.18, 4.29, 9.03], [11.53, 3.75, 1.89], [2.34, 1.17, 4.67], [8.03, 2.94, 3.12], [5.99, 6.48, 1.58], [4.94, 12.35, 3.05], [2.72, 5.46, 6.09], [13.31, 9.07, 3.96], [8.19, 9.7, 9.27], [11.57, 7.53, 7.17], [11.06, 11.84, 10.93], [13.42, 0.39, 9.72], [4.88, 1.88, 8.19], [8.49, 9.42, 2.98], [3.17, 9.28, 11.52], [10.29, 4.3, 5.76], [12.68, 2.82, 5.98], [2.08, 7.95, 7.5]]}}, "density": {"method": "The volume that VASP's r²SCAN+rVV10 gave after the learned potential's quench.", "known_error": "It was about 4% under the measured density in 32 chalcogenide glasses and films.", "g_per_cm3": 6.3}, "thermal_conductivity": {"method": "Calculated by the harmonic theory of Allen and Feldman, in r²SCAN+rVV10 without spin, by our plane-wave PAW DFT code. That relaxed the cell's atoms again at its volume, to 0.003 eV/Å, and found its force constants by perturbation theory, at 420 eV and Γ. They were interpolated to 4×4×4 wavevectors. The long-ranged forces of the Born charges are left out in this cell, and the levels there are smeared by 0.05 eV. A mode's diffusivity sums its couplings to the others by the heat flux, and we gave that sum's delta function a Gaussian's standard deviation of 0.28 meV, which is four spacings of the lower half of the modes. The modes have Bose–Einstein statistics, and the structure is frozen at every temperature. Anharmonicity, the long free paths of sound waves, any electrons' heat and a film's interfaces are left out.", "known_error": "It usually reads low, and it failed its check on changes. For about 35 chalcogenide glasses and films at room temperature, it gave a median of about 0.75 of the measured value, and 0.6 to 1.15 for eight in ten. Most bulk selenides read about 0.7, as did Ge₂Sb₂Te₅, the best-measured film, while one laboratory's films and two Te-rich glasses mostly read high. It followed the changes among bulk Ge–Ga–Se glasses, but among like tellurides it did worse than assuming none. Other temperatures are unchecked, and many such glasses soften or crystallise below 600 K.", "cautions": ["Some of these results are doubtful; see the notes after them."], "at_300_k_w_per_m_k": 0.164, "along_x_y_and_z_at_300_k_w_per_m_k": [0.178, 0.149, 0.164], "by_temperature_w_per_m_k": {"100 K": 0.154, "150 K": 0.16, "200 K": 0.162, "250 K": 0.163, "300 K": 0.164, "400 K": 0.164, "500 K": 0.165, "600 K": 0.165}, "notes_on_the_results": {"cautions": ["In this cell, some interpolated modes away from Γ are imaginary, and are left out.", "Its response to a field was very uneven, or off by over 10% by the program's estimate, so it was run again without the field."]}}, "run_times": ["r²SCAN+rVV10 relaxation, perturbation theory with a field and Allen–Feldman sums in our DFT code (102 atoms): 4,505 s on 16 vCPUs (AMD EPYC).", "r²SCAN+rVV10 relaxation, perturbation theory and Allen–Feldman sums in our DFT code (102 atoms): 4,201 s on 16 vCPUs (AMD EPYC)."]}